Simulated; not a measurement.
{"formula": "InZr4Te8", "space_group": "R-3m", "property": "Bader charges", "method": {"name": "r²SCAN+rVV10, with Bader's analysis of the density", "program": "our DFT code", "known_error": "In our tests on over 100 crystals, our DFT code's and VASP's mean charges of an element differed by 0.01 e in the median, and by about 0.3 e at most, in perchlorates, where our DFT code's match a calculation with all the electrons."}, "notes": ["A Bader charge is not an oxidation state: in a salt it's usually smaller, and in an alloy it also counts how the atoms share the space.", "Our own script averages the atoms' charges, and gives any maximum of the density on a bond between two like atoms of a non-metal or metalloid to those atoms.", "Electrons between the atoms, as in an electride, count as an atom's unless the density has a maximum there.", "The values leave out spin–orbit coupling."], "structure": {"cell": {"a": 7.993, "c": 23.011}, "sites": [["In", "3a", 0, 0, 0], ["Zr", "3b", 0, 0, 0.5], ["Zr", "9d", 0.5, 0, 0.5], ["Te", "6c", 0, 0, 0.2439], ["Te", "18h", 0.1651, 0.8349, 0.5775]], "relaxed_in": "r²SCAN+rVV10", "starting_structure": "a calculated one from the Alexandria database"}, "values": {"mean_charges_e": {"In": 0.71, "Zr": 1.72, "Te": -0.95}, "mean_basin_volumes_Å3": {"In": 24.2, "Zr": 15.3, "Te": 42.1}}, "ground_state": {"method": "r²SCAN+rVV10", "program": "our DFT code", "energy_above_hull_meV_per_atom": 25, "magnetic_order": "none"}, "run_times": {"this_property": ["Our DFT code, r²SCAN+rVV10 single point with Bader charges (13 atoms, 245 k-points): 21 s on 16 vCPUs (AMD EPYC)."]}}